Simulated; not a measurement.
{"formula": "Th3Si2", "space_group": "P4/mbm", "property": "relaxed structure and ground state", "method": {"name": "LDA", "program": "dft", "in_general": "The crystal is relaxed with density functional theory in a plane-wave PAW code, using LDA, the local density approximation, with spin. DFT starts from a learned potential's guess (PET-MAD or PET-OMat) where that lies near the starting structure, and from the starting structure too where the guess goes far. A few collinear magnetic orders are tried wherever a moment survives, and the relaxation keeps the starting symmetry unless such an order lowers it. All this is at 0 K, for perfectly ordered crystals, without zero-point energy, spin–orbit coupling, a Hubbard U or long-range dispersion forces.", "caveats": ["Its PAW files were made for PBE, and in tests two programs' LDA formation energies typically differed by 0.01 eV per atom, and by 0.02 in oxides."]}, "notes": ["Thorium has no stable isotope, so this crystal is radioactive."], "structure": {"cell": {"a": 7.701, "c": 4.095}, "sites": [["Th", "2a", 0, 0, 0], ["Th", "4h", 0.1817, 0.6817, 0.5], ["Si", "4g", 0.3876, 0.8876, 0]], "relaxed_in": "LDA", "starting_structure": "a calculated one from the Materials Project", "before_relaxation": {"space_group": "P4/mbm", "cell": {"a": 7.867, "c": 4.156}, "sites": [["Th", "2a", 0, 0, 0], ["Th", "4h", 0.1811, 0.6811, 0.5], ["Si", "4g", 0.3875, 0.8875, 0]]}}, "values": {"volume_Å3_per_atom": 24.29, "density_g_per_cm3": 10.29, "formation_energy_eV_per_atom": -0.656, "band_gap_eV": 0.0, "magnetic_order": "none"}, "notes_on_the_results": {"notes": ["Relaxed Th₃Si₂: space group P4/mbm, 10 atoms in the primitive cell, 24.29 Å³ per atom, 10.29 g/cm³", "Neighbours: Th1 has 4 Si at 3.11 Å and 8 Th at 3.49 Å. Th2 has 6 Si (2 at 3.04 and 4 at 3.10 Å) and 11 Th (4 at 3.49 and 7 at 3.96 to 4.10 Å). Si has 1 Si at 2.45 Å and 8 Th (2 at 3.04, 4 at 3.10 and 2 at 3.11 Å).", "Formation energy: −0.656 eV per atom, from fcc Th (space group Fm-3m) and Si (space group Fd-3m).", "Magnetism: no moments. No lower state came from starting with parallel spins.", "Band gap (LDA): none, so it is a metal. The density of states at the Fermi level, averaged over about 0.1 eV, is 0.79 per eV per atom."]}, "run_times": {"this_calculation": ["The learned potential PET-MAD, first guess at the structure, which DFT may not use (10 atoms): 13 s on 4 vCPUs (AMD EPYC).", "LDA single point, 5 runs (10 atoms): from 6 s (54 k-points, spin-polarised) to 15 s (160 k-points, spin-polarised, light settings) on 4 vCPUs, summing to 52 s.", "LDA relaxation (10 atoms, 160 k-points, 5 steps): 9 s on 4 vCPUs (AMD EPYC).", "LDA relaxation (10 atoms, 350 k-points, 4 steps): 8 s on 16 vCPUs (AMD EPYC).", "LDA single point with band energies (10 atoms, 180 k-points, bands at 109 k-points): 14 s on 4 vCPUs (AMD EPYC).", "Together these used 8.0 vCPU-minutes."]}}